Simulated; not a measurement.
{"formula": "AgSc(SO4)2", "space_group": "C2/m", "property": "effective masses", "method": {"name": "r²SCAN without spin–orbit coupling or phonons, as the bare bands' conductivity masses, averaged over each edge's carriers at 300 K", "program": "The DFT code and BoltzTraP2 26.3.1"}, "notes": ["A carrier's mass is the harmonic mean over directions.", "The distance to the next band is the least at one k-point, among the states within 0.1 eV of the edge.", "Coordinates of k are in the reciprocal axes of the conventional cell.", "The remaining notes are on the crystal's structure and ground state.", "r²SCAN puts Cu's and Ag's filled d levels too high, so such a compound's gap is typically 0.8 to 1.5 eV too narrow, and can close."], "caution": "Some of these results are doubtful; see the notes after them.", "values": {"electron_mass_mₑ": 3.3, "electron_masses_by_direction_mₑ": {"along b": 1.4, "at 2° from a": 5.6, "at 2° from the normal to the ab plane": 22}, "electron_density_of_states_mass_mₑ": 4.0, "effective_density_of_conduction_states_at_300_K_per_cm3": 2e+20, "conduction_bottom_at": "zone-boundary point k = (1, 0, −0.5)", "distance_to_the_next_conduction_band_eV": 0.21, "hole_mass_mₑ": 5.6, "hole_masses_by_direction_mₑ": {"at 20° from the normal to the ab plane": 3.2, "at 20° from a": 8.1, "along b": 10}, "hole_density_of_states_mass_mₑ": 9.7, "effective_density_of_valence_states_at_300_K_per_cm3": 7.6e+20, "valence_top_at": "zone-boundary point k = (1, 0, −0.5)", "distance_to_the_next_valence_band_eV": 0.46}, "structure": {"cell": {"a": 8.398, "b": 5.345, "c": 7.347, "beta": 92.75}, "sites": [["Ag", "2a", 0, 0, 0], ["Sc", "2c", 0, 0, 0.5], ["S", "4i", 0.3458, 0, 0.2738], ["O", "4i", 0.2309, 0, 0.4206], ["O", "4i", 0.2692, 0, 0.0933], ["O", "8j", 0.0507, 0.2745, 0.7004]], "relaxed_in": "r²SCAN", "starting_structure": "a calculated one from the Alexandria database"}, "ground_state": {"method": "r²SCAN", "program": "dft", "energy_above_hull_meV_per_atom": 15, "magnetic_order": "none"}, "notes_on_the_results": {"on_the_method": {"known_error": "We have no test on bands as narrow as its electrons' and holes', whose masses depend strongly on the functional, and whose real carriers often hop as small polarons."}}, "run_times": {"this_property": ["r²SCAN single point with band energies, 5 runs (12 atoms, 63 k-points): from 9 s (bands at 101 k-points) to 14 s (bands at 320 k-points) on 16 vCPUs (AMD EPYC), summing to 62 s.", "r²SCAN single point with band energies (12 atoms, 63 k-points, bands at 1 k-point): 8 s on 4 vCPUs (AMD EPYC).", "BoltzTraP2, band interpolation and Boltzmann transport (12 atoms, 4 bands, 541 irreducible k-points): 10 s on 4 vCPUs (AMD EPYC).", "Together these used 18 vCPU-minutes."]}}